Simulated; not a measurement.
{"title": "HF breaking the Ge–Ge back bond of (*Ge)₂GeF₂, with a second HF as the proton's relay, on Ge(111), with one H on each top Ge atom (after 1 HF)", "sort": "cleavage of a back bond", "process": "chemical etching, by neutral molecules or atoms in a vacuum, with no ions, light or solvent", "equation": "(*Ge)₂GeF₂ + HF(g) + HF(g) → (*Ge)GeF₃ + *GeH + HF(g)", "notation": "A star marks an atom that is bound to the rest of the solid, a dot a dangling bond, and (g) one molecule or atom in the gas.", "surface": "Ge(111), with one H on each top Ge atom. On the reacting Ge atom, F took the place of H. The surface had already been through (*Ge)₃GeF + HF(g) → (*Ge)₂GeF₂ + *GeH. Each earlier step gave the lowest such product that a search found, whatever its barrier.", "molecules": ["HF, hydrogen fluoride"], "series": [{"series": "A molecule breaks one of a surface atom's bonds (the etchant: HF; the surface: Ge(111), with one H on each top Ge atom; the site: 1; the bond: to *Ge (a back bond); the atom's end groups: F₂; the atom's bonds to the solid: 2; the earlier steps: 1 × HF)", "what_changes": "the proton's relay", "here": "HF"}, {"series": "A molecule breaks one of a surface atom's bonds (the etchant: HF; the proton's relay: HF; the atom's end groups: F₂; the atom's bonds to the solid: 2; the earlier steps: 1 × HF; the kind of bond: one to the solid)", "what_changes": "the surface and its site, and where an atom has unlike bonds the one that breaks", "here": "Ge(111), with one H on each top Ge atom; site 1; (*Ge)₂GeF₂; bond to *Ge (a back bond)"}, {"series": "A molecule breaks one of a surface atom's bonds (the etchant: HF; the proton's relay: HF; the surface: Ge(111), with one H on each top Ge atom; the site: 1; the atom's end groups at first: F; the kind of bond: one to the solid; the earlier steps' gas: HF)", "what_changes": "the number of earlier steps on that atom", "here": "1, (*Ge)₂GeF₂, bond to *Ge (a back bond)"}], "method": {"slab": "The slab was cut from the bulk crystal, with 3 bilayers and an H-capped back. The lowest bilayer and its H are held. For this record DFT relaxed all but the 27 held atoms of the slab's 74 (Ge₅₄H₁₈F₂), in a periodic cell of 12.00 by 12.00 Å at 120° (1.25 nm²) that is 27.5 Å high. The cell's sides and the held atoms' places were set beforehand, with our DFT code, another plane-wave PAW code.", "dft": "Plane-wave PAW DFT in VASP 6.6.1, with a cutoff of 500 eV, a 2×2 mesh of k-points shifted from Γ by 0.5 and 0.5 of a step, Gaussian smearing of 0.01 eV and a dipole correction. Each gas is one molecule in a box, at the same cutoff. The PAW datasets are VASP's F_GW_new, Ge_GW, Ge_d and H_GW, whose projectors are applied in real space on slabs. Of an element's two, the one with the d shell as valence is for its atoms in the bonds that the search named, those that leave, those bound to N, O or F before the step, and a gas's. Structures were converged on r²SCAN+rVV10's own forces, to 0.045 eV/Å unless a doubt says otherwise, by our optimiser, in which a learned potential only chooses the next point. Each energy is then a single point from a fresh start, with its total moment held at a whole number. Where a closed shell on a slab had orbitals that polarise easily, or a narrow gap, a start with opposed moments was tried too, and a triplet if that won, if the gap was narrow or, in r²SCAN+rVV10, if one atom had filled and empty levels close together. A molecule with a small gap was tried at other total moments. Other methods began from r²SCAN+rVV10's moments, and on a slab kept an open shell's total. The lowest state is given, and that search can miss a lower one. The values in HSE06-D3(BJ), rev-vdW-DF2 and RPBE are such single points on r²SCAN+rVV10's structures, and not those methods' own minima or saddles. RPBE has no dispersion term, so can put a state that dispersion binds, as it does a large adsorbed molecule, far too high. Short launches in RPBE start each run, seed its spins, and print the charges of r²SCAN+rVV10's orbitals, which they then hold still. Their energies and forces, of which VASP can warn, aren't used. HSE06's exact exchange is on VASP's coarser grid (PRECFOCK = Fast), which by an estimate puts about 1% of such cases off by 0.02 to 0.05 eV, or over 10% of a small value.", "search": "Paths were searched with the potential PET-MAD (PET-MAD-S 1.6, learned from r²SCAN without spin), with D3(BJ) added. From 2 choices of reacting atoms it relaxed 156 poses with the bonds half made, tried to climb from 6 of them to saddles, and drove the bonds from 16 other starts, and found 12 paths, repeats included. 5 of the lowest paths were then tried in DFT. The record gives one that runs downhill from the gas if there is one, and otherwise the lowest, preferring those without side reactions. Each saddle has a negative curvature in DFT, and was followed down on both sides. A lower path, or another reaction altogether, may exist. Any barrier between the gas and the path's start wasn't searched for in DFT. Beside those counts, a second search from 25 new starts, with another learned potential, offered DFT two further paths. The lowest product was also sought by a second search, from new starts.", "clusters": "A value “on a cluster” is the slab's in HSE06-D3(BJ), plus the named method's less HSE06-D3(BJ)'s on H18F4Ge7, which is cut from each structure around the reacting atoms, with H on its 13 cut bonds. A gas is its own cluster. Those runs are PySCF's, all-electron and scalar-relativistic (X2C), with density fitting and no counterpoise correction. The functionals are in x2c-TZVPPall with added diffuse functions, and the VV10 and rVV10 terms are evaluated on densities that were converged without them. Whatever the cluster leaves out, such as most of a molecule's binding by dispersion, stays the hybrid's. As a test of the cut, the change from r²SCAN+rVV10 to HSE06-D3(BJ) in the barrier differs by 0.02 eV between cluster and slab, or 1% of that value. In six steps of deposition, ωB97M-V's values on a cluster lay a mean 0.07 eV (6%) from its values on the whole slab in our DFT code, mostly binding more, and 0.19 eV (25%) for one adsorption.", "zero_point_terms": "They are harmonic, from the vibrations of 14 atoms at and around the reacting bonds, with all the others held. DFT's are from central differences of 0.03 Å, which soften the turning of an X–H, so that a free H₂'s or HF's reads up to about 200i cm⁻¹. "}, "known_errors": ["Where 17 saddles from the same search were set against experiments, mostly for small molecules on silicon and metals, r²SCAN+rVV10's energy from the gas was off by 0.38 eV on average (70% of their mean size), and too low in 16. Against seven measured activation energies of eliminations from silanes, halodisilanes and germanes in the gas, r²SCAN+rVV10 with zero-point terms was off by 0.18 eV on average (8%), and missed our mark on the changes between like reactions (0.28 eV off, or about 100% of their mean size). On those molecules ωB97M-V (7%) and CCSD(T) (5%) met our marks. The highest step of one atom's removal didn't predict the measured activation energies of eight whole etches of Si and SiO₂, and missed our mark. Three of those, all by halogens or their atoms, had a stage for which no path to a stable product was found, and the other five were off by 0.8 eV on average (about 80%). These checks, and any counts of repeated searches, are from calculations in our DFT code, another code. The quickest 26 of 28 steps that were searched afresh in both codes had the same sort of outcome, though in one a search found only a part of the path. Their r²SCAN+rVV10 barriers and other energies differed by a mean 0.018 eV (under 2%), and by at most 0.05 eV but for two reaction energies (0.13 and 0.28 eV), whose searches probably found different products. The other 2 weren't compared.", "In a random 44 steps with a whole barrier, a harder search from another seed moved that by a mean 0.04 eV (3%), and lowered no highest saddle by over 0.05 eV, but in two it found only a barrier 0.3 or 0.5 eV (5 or 48%) higher. Of eight with a partial or stray path, it lowered one by 1.05 eV (75% of those barriers' mean). Of 11 with no barrier, it gave a saddle in one. ", "Energies are electronic ones, extrapolated to no smearing, with no zero-point, thermal or entropy terms and no spin–orbit coupling. They hold for this slab and coverage, and the slab's size wasn't varied for this case.", "A surface that earlier steps prepared may not be in its lowest form. "], "doubts": ["Some of these results are doubtful; see the notes after them."], "reacting_bonds": {"mechanism_searched": "The reacting Ge atom gains F, and the Ge atom from which it parts gains H. The proton goes by way of a second HF, which takes it and gives up one of its own.", "site_and_mechanism": "by a relay", "bonds_to_form": ["Ge46–F75", "F77–H76", "Ge40–H78"], "bonds_to_break": ["F75–H76", "F77–H78", "Ge46–Ge40"]}, "outcome": "One saddle was found on the path.", "values": [{"quantity": "barrier", "definition": "The energy of the saddle less that of the adsorbed complex. The path itself starts 0.07 eV above the latter, and no barrier between those two was calculated.", "eV": {"r²SCAN+rVV10": 2.34, "HSE06-D3(BJ)": 2.67, "rev-vdW-DF2": 2.3, "RPBE": 2.6, "ωB97M-V on a cluster": 2.83}, "agreement": "The slab's 3 methods with dispersion span 0.37 eV, or 16% of r²SCAN+rVV10's value.", "zero_point_term_to_add_eV": {"r²SCAN+rVV10": -0.17}}, {"quantity": "saddle's energy from the gas", "definition": "The energy of the saddle less that of the reactants apart. It's negative where the saddle lies below the gas's level.", "eV": {"r²SCAN+rVV10": 1.34, "HSE06-D3(BJ)": 1.81, "rev-vdW-DF2": 1.4, "RPBE": 2.2, "ωB97M-V on a cluster": 1.97}, "agreement": "The slab's 3 methods with dispersion agree on the sign, and span 0.47 eV, or 35% of r²SCAN+rVV10's value. RPBE, without dispersion, has the same sign as r²SCAN+rVV10.", "zero_point_term_to_add_eV": {"r²SCAN+rVV10": -0.01}}, {"quantity": "reverse barrier", "definition": "The energy of the saddle less that of the path's end.", "eV": {"r²SCAN+rVV10": 1.79, "HSE06-D3(BJ)": 2.05, "rev-vdW-DF2": 1.7, "RPBE": 2.05, "ωB97M-V on a cluster": 2.37}, "agreement": "The slab's 3 methods with dispersion span 0.35 eV, or 20% of r²SCAN+rVV10's value.", "zero_point_term_to_add_eV": {"r²SCAN+rVV10": -0.09}}, {"quantity": "adsorption energy", "definition": "The energy of the adsorbed complex less that of the reactants apart. It's negative where the gas binds, before it reacts. Only places near the reacting sites were searched.", "eV": {"r²SCAN+rVV10": -1.0, "HSE06-D3(BJ)": -0.86, "rev-vdW-DF2": -0.9, "RPBE": -0.39, "ωB97M-V on a cluster": -0.86}, "agreement": "The slab's 3 methods with dispersion agree on the sign, and span 0.14 eV, or 14% of r²SCAN+rVV10's value. RPBE, without dispersion, has the same sign as r²SCAN+rVV10.", "zero_point_term_to_add_eV": {"r²SCAN+rVV10": 0.16}}, {"quantity": "reaction energy", "definition": "The energy of the products apart less that of the reactants apart. It's negative where the step releases energy. The surface after was relaxed from this path's end, and may not be in its lowest form.", "eV": {"r²SCAN+rVV10": -0.1, "HSE06-D3(BJ)": 0.05, "rev-vdW-DF2": 0.01, "RPBE": 0.25, "ωB97M-V on a cluster": -0.12}, "agreement": "The slab's 3 methods with dispersion disagree on the sign, and span 0.15 eV. RPBE, without dispersion, has the opposite sign to r²SCAN+rVV10.", "zero_point_term_to_add_eV": {"r²SCAN+rVV10": 0.01}}, {"quantity": "reaction energy before anything leaves", "definition": "The energy of the path's end less that of the reactants apart.", "eV": {"r²SCAN+rVV10": -0.44, "HSE06-D3(BJ)": -0.25, "rev-vdW-DF2": -0.3, "RPBE": 0.16, "ωB97M-V on a cluster": -0.4}, "agreement": "The slab's 3 methods with dispersion agree on the sign, and span 0.19 eV, or 43% of r²SCAN+rVV10's value. RPBE, without dispersion, has the opposite sign to r²SCAN+rVV10.", "zero_point_term_to_add_eV": {"r²SCAN+rVV10": 0.07}}, {"quantity": "desorption energy of what leaves", "definition": "The energy of the products apart less that of the path's end. It includes the surface's relaxation afterwards, and no barrier to it was searched for.", "eV": {"r²SCAN+rVV10": 0.35, "HSE06-D3(BJ)": 0.3, "rev-vdW-DF2": 0.31, "RPBE": 0.09, "ωB97M-V on a cluster": 0.28}, "agreement": "The slab's 3 methods with dispersion agree on the sign, and span 0.05 eV, or 14% of r²SCAN+rVV10's value. RPBE, without dispersion, has the same sign as r²SCAN+rVV10.", "zero_point_term_to_add_eV": {"r²SCAN+rVV10": -0.06}}], "rate_constants": {"about": "log₁₀ of rates in s⁻¹ over one saddle at one site, by harmonic transition-state theory. Each takes its method's energies, and r²SCAN+rVV10's quantum vibrations of the atoms that the zero-point terms cover, with those under 50 cm⁻¹ raised to that. The spread is that of the methods with dispersion. It isn't the whole error, since tunnelling, other paths, anharmonic motion and the other atoms' entropy are left out. None is given where a barrier is too low for the theory, or from a molecule that the method binds by under 3kT. They haven't been checked against measurements, and aren't rates of growth or etching.", "tables": [{"of": "From the adsorbed complex over the saddle. The molecule can desorb instead, so this doesn't rank gases by how readily they react.", "rates": [{"celsius": 25, "log10_per_second": {"r²SCAN+rVV10": -25.0, "HSE06-D3(BJ)": -30.7, "rev-vdW-DF2": -24.5, "RPBE": -29.4, "ωB97M-V on a cluster": -33.4}, "spread_in_decades": 8.9}, {"celsius": 250, "log10_per_second": {"r²SCAN+rVV10": -9.4, "HSE06-D3(BJ)": -12.6, "rev-vdW-DF2": -9.1, "RPBE": -11.9, "ωB97M-V on a cluster": -14.1}, "spread_in_decades": 5.0}, {"celsius": 600, "log10_per_second": {"r²SCAN+rVV10": -1.1, "HSE06-D3(BJ)": -3.0, "rev-vdW-DF2": -0.9, "RPBE": -2.6, "ωB97M-V on a cluster": -3.9}, "spread_in_decades": 3.0}]}, {"of": "Backwards from the path's end over the saddle. The molecule can desorb instead, so this doesn't rank gases by how readily they react.", "rates": [{"celsius": 25, "log10_per_second": {"r²SCAN+rVV10": -17.3, "HSE06-D3(BJ)": -21.9, "rev-vdW-DF2": -15.9, "RPBE": null, "ωB97M-V on a cluster": -27.2}, "spread_in_decades": 11.3}, {"celsius": 250, "log10_per_second": {"r²SCAN+rVV10": -5.1, "HSE06-D3(BJ)": -7.7, "rev-vdW-DF2": -4.3, "RPBE": null, "ωB97M-V on a cluster": -10.8}, "spread_in_decades": 6.5}, {"celsius": 600, "log10_per_second": {"r²SCAN+rVV10": 1.3, "HSE06-D3(BJ)": -0.2, "rev-vdW-DF2": 1.8, "RPBE": null, "ωB97M-V on a cluster": null}}]}]}, "notes": ["A separate search over sites and conformers found no product of this equation alone that lies more than 0.05 eV below this path's."], "states": {"about": "All of these are r²SCAN+rVV10's, unless a key names another method. An atom's number is its place in the cell, and a bonded neighbour is any atom within about 1.3 times the sum of the covalent radii, which at a saddle can be a mere contact. Energies count from the surface before the step, with any arriving gas far away. An imaginary wavenumber is from DFT's curvature along a direction that the optimiser's model gave, so its size is roughly a lower limit. Stiff vibrations are the harmonic ones above 1300 cm⁻¹, of the atoms around the reacting bonds alone. A slab's gap and edges are those of the whole thin slab at its k-points, surface states and underside included, so they aren't the material's own. Those points omit Γ, so they can overstate even the slab's gap, and serve only to compare states. Where a molecule has no bound empty level, its LUMO is a state of its box. The dipole is the whole cell's, and is positive where its positive end is on top. Bader's charges are left out where their basins were doubtful, and on a slab with covalent bonds between like atoms, where their signs can mislead. Hirshfeld's are on another scale, and are usually several times smaller. ", "in_order": [{"state": "the surface before the step", "is": "a minimum", "lengths_Å": {"Ge46–Ge40": 2.45}, "stiff_vibrations_per_cm": [2083, 2105], "bonded_neighbours_Å": {"Ge40": "Ge49 2.43, Ge50 2.44, Ge46 2.45, Ge31 2.47", "Ge46": "F73 1.76, F72 1.78, Ge40 2.45, Ge37 2.45"}, "hirshfeld_charges_e": {"Ge40": 0.01, "Ge46": 0.32}, "gap_eV": {"r²SCAN+rVV10": 1.55, "HSE06-D3(BJ)": 1.89}, "band_edges_from_the_vacuum_eV": {"r²SCAN+rVV10": {"highest_filled": -5.2, "lowest_empty": -3.65}, "HSE06-D3(BJ)": {"highest_filled": -5.38, "lowest_empty": -3.49}}, "dipole_e_Å": -0.34}, {"state": "the first arriving gas", "is": "a molecule of HF", "lengths_Å": {"F75–H76": 0.92}, "stiff_vibrations_per_cm": [4055], "bonded_neighbours_Å": {"F75": "H76 0.92", "H76": "F75 0.92"}, "hirshfeld_charges_e": {"F75": -0.22, "H76": 0.22}, "homo_lumo_gap_eV": {"r²SCAN+rVV10": 9.72, "HSE06-D3(BJ)": 10.73}}, {"state": "the second arriving gas", "is": "a molecule of HF", "lengths_Å": {"F77–H78": 0.92}, "stiff_vibrations_per_cm": [4055], "bonded_neighbours_Å": {"F77": "H78 0.92", "H78": "F77 0.92"}, "hirshfeld_charges_e": {"F77": -0.22, "H78": 0.22}, "homo_lumo_gap_eV": {"r²SCAN+rVV10": 9.72, "HSE06-D3(BJ)": 10.73}}, {"state": "the adsorbed complex", "is": "a minimum off the path, the lowest that was found with the gas whole, which may lie at another site", "energy_eV": -1.0, "lengths_Å": {"F77–H76": 3.06, "F75–H76": 0.96, "F77–H78": 0.95, "H76–F72": 1.5, "F75–F72": 2.46}, "stiff_vibrations_per_cm": [2121, 2128, 3147, 3491], "bonded_neighbours_Å": {"F72": "Ge46 1.85", "F75": "H76 0.96", "H76": "F75 0.96", "F77": "H78 0.95", "H78": "F77 0.95"}, "hirshfeld_charges_e": {"F72": -0.19, "F75": -0.16, "H76": 0.13, "F77": -0.2, "H78": 0.13}, "gap_eV": {"r²SCAN+rVV10": 1.55, "HSE06-D3(BJ)": 1.88}, "dipole_e_Å": -0.5}, {"state": "the path's start", "is": "a minimum", "energy_eV": -0.93, "lengths_Å": {"Ge46–F75": 4.09, "F77–H76": 1.64, "Ge40–H78": 3.64, "F75–H76": 0.94, "F77–H78": 0.96, "Ge46–Ge40": 2.45}}, {"state": "the saddle", "is": "a saddle", "energy_eV": 1.34, "lengths_Å": {"Ge46–F75": 1.97, "F77–H76": 1.11, "Ge40–H78": 1.77, "F75–H76": 1.18, "F77–H78": 1.26, "Ge46–Ge40": 3.07}, "angles_deg": {"H76–F75–Ge46": 101, "Ge40–Ge46–F75": 85, "F75–H76–F77": 158, "H78–F77–H76": 86, "F77–H78–Ge40": 151, "Ge46–Ge40–H78": 49}, "imaginary_wavenumber_per_cm": 1242, "stiff_vibrations_per_cm": [1413, 1865, 2088, 2101], "bonded_neighbours_Å": {"Ge40": "H78 1.77, Ge50 2.43, Ge49 2.45, Ge31 2.51", "Ge46": "F72 1.76, F73 1.78, F75 1.97, H74 1.94, Ge37 2.48", "F75": "H76 1.18, Ge46 1.97", "H76": "F77 1.11, F75 1.18", "F77": "H76 1.11, H78 1.26", "H78": "F77 1.26, Ge40 1.77"}, "hirshfeld_charges_e": {"Ge40": 0.0, "Ge46": 0.38, "F75": -0.15, "H76": 0.13, "F77": -0.11, "H78": 0.04}, "gap_eV": {"r²SCAN+rVV10": 1.17, "HSE06-D3(BJ)": 1.53}, "dipole_e_Å": -0.46}, {"state": "the path's end", "is": "a minimum", "energy_eV": -0.44, "lengths_Å": {"Ge46–F75": 1.78, "F77–H76": 0.94, "Ge40–H78": 1.53, "F75–H76": 1.68, "F77–H78": 4.08, "Ge46–Ge40": 3.74}, "stiff_vibrations_per_cm": [2121, 2122, 2124, 3695], "bonded_neighbours_Å": {"Ge40": "H78 1.53, Ge31 2.41, Ge50 2.41, Ge49 2.42", "Ge46": "F72 1.74, F73 1.74, F75 1.78, Ge37 2.50", "F75": "Ge46 1.78", "H76": "F77 0.94", "F77": "H76 0.94", "H78": "Ge40 1.53"}, "hirshfeld_charges_e": {"Ge40": 0.04, "Ge46": 0.47, "F75": -0.18, "H76": 0.14, "F77": -0.22, "H78": -0.08}, "gap_eV": {"r²SCAN+rVV10": 1.43, "HSE06-D3(BJ)": 1.82}, "dipole_e_Å": -0.68}, {"state": "the surface after the step", "is": "a minimum", "lengths_Å": {"Ge46–F75": 1.74, "Ge40–H78": 1.52, "Ge46–Ge40": 3.81}, "stiff_vibrations_per_cm": [2088, 2098, 2137], "bonded_neighbours_Å": {"Ge40": "H78 1.52, Ge31 2.40, Ge50 2.41, Ge49 2.42", "Ge46": "F72 1.74, F75 1.74, F73 1.74, Ge37 2.48", "F75": "Ge46 1.74", "H78": "Ge40 1.52"}, "hirshfeld_charges_e": {"Ge40": 0.04, "Ge46": 0.47, "F75": -0.21, "H78": -0.08}, "gap_eV": {"r²SCAN+rVV10": 1.48, "HSE06-D3(BJ)": 1.85}, "band_edges_from_the_vacuum_eV": {"r²SCAN+rVV10": {"highest_filled": -5.45, "lowest_empty": -3.97}, "HSE06-D3(BJ)": {"highest_filled": -5.64, "lowest_empty": -3.79}}, "dipole_e_Å": -0.5}, {"state": "the leaving gas", "is": "a molecule of HF", "lengths_Å": {"F77–H76": 0.92}, "stiff_vibrations_per_cm": [4046], "bonded_neighbours_Å": {"H76": "F77 0.92", "F77": "H76 0.92"}, "hirshfeld_charges_e": {"H76": 0.22, "F77": -0.22}, "homo_lumo_gap_eV": {"r²SCAN+rVV10": 9.72, "HSE06-D3(BJ)": 10.72}}]}, "structures": {"about": "Positions in Å of the reacting groups and the atoms that hold them, with the vacuum along +z. The minima and saddles are r²SCAN+rVV10's. The slab is periodic in its plane, so two bonded atoms may be printed a cell apart.", "the path's start": "Ge31 5.97 8.07 11.68; Ge37 1.91 8.20 14.11; Ge40 6.09 8.18 14.14; Ge46 3.98 7.54 15.22; Ge49 8.06 6.98 14.91; Ge50 6.05 10.51 14.87; F72 4.02 8.75 16.62; F73 3.93 6.22 16.38; H74 4.00 6.05 13.98; F75 6.57 5.52 17.65; H76 6.21 6.37 17.87; F77 5.81 7.94 18.13; H78 5.06 8.27 17.64", "the saddle": "Ge31 5.93 8.05 11.73; Ge37 1.91 8.20 14.08; Ge40 6.02 8.15 14.24; Ge46 3.49 7.19 15.69; Ge49 8.09 6.98 14.82; Ge50 6.08 10.51 14.84; F72 3.40 8.35 17.00; F73 2.32 6.00 16.30; H74 4.14 5.98 14.31; F75 4.73 6.10 16.77; H76 5.46 6.94 17.18; F77 6.04 7.88 17.17; H78 5.66 7.99 15.97", "the path's end": "Ge31 6.05 8.11 11.56; Ge37 1.83 8.19 14.19; Ge40 6.05 8.19 13.97; Ge46 3.13 7.25 16.11; Ge49 7.93 6.93 14.85; Ge50 5.95 10.43 14.85; F72 2.90 8.41 17.38; F73 2.32 5.84 16.76; H74 3.86 5.96 14.44; F75 4.79 6.81 16.59; H76 5.77 7.81 17.52; F77 6.42 8.40 17.85; H78 4.71 7.52 14.25"}, "notes_on_the_results": {"doubts": ["Another proposed path, which might be lower, came to nothing in DFT. What stays took another site."]}, "run_times": ["search for the lowest product with the learned potential PET-MAD and D3(BJ), 3 runs (74 to 78 atoms): 107 to 203 s each on 16 vCPUs (AMD EPYC, Intel Xeon).", "relaxations with the learned potential PET-MAD and D3(BJ) (74 atoms): 155 s on 8 vCPUs (AMD EPYC).", "search for the step's paths with the learned potential PET-MAD and D3(BJ) (78 atoms): 2,052 s on 16 vCPUs (AMD EPYC).", "starts for a second search with the learned potential PET-MAD and D3(BJ) (78 atoms): 315 s on 8 vCPUs (AMD EPYC).", "searches for saddles and their ends with a learned potential, and not DFT (78 atoms): 78 s on one shared H100.", "single points on a second search's paths with the learned potential PET-MAD and D3(BJ) (78 atoms): 77 s on 4 vCPUs (AMD EPYC).", "first guesses at the step's saddles with the learned potential PET-MAD and D3(BJ) (76 atoms): 196 s on 16 vCPUs (AMD EPYC).", "relaxations with a learned potential, and not DFT (76 atoms): 41 s on one shared H100.", "checks of the proposed structures with the learned potential PET-MAD and D3(BJ) (76 atoms): 23 s on 8 vCPUs (AMD EPYC).", "single points of a molecule or a capped cluster in HSE06-D3(BJ), ωB97M-V, r²SCAN+rVV10, in a triple-zeta basis, in PySCF, 5 runs (25 to 29 atoms): 273 to 392 s each on 16 vCPUs (AMD EPYC, Intel Xeon).", "single points of a molecule or a capped cluster in HSE06-D3(BJ), ωB97M-V, r²SCAN+rVV10, in a triple-zeta basis, in PySCF, 2 runs (2 atoms): 5 to 10 s each on 8 vCPUs (AMD EPYC, Intel Xeon)."]}